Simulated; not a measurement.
{"formula": "SrAlF5", "space_group": "P2_1/c", "property": "band gap under pressure", "method": {"name": "r²SCAN, from cells of slightly less and more volume with the shape and atoms relaxed, at 0 K", "program": "dft", "known_error": "In our tests of r²SCAN on nine mostly stiff crystals without moments, the gap's dE/d ln V was on average 1.0 eV from the measured one and its dE/dP 7 meV per GPa, though a soft crystal's error per GPa can be many times that."}, "notes": ["The remaining notes are on the crystal's structure and ground state.", "The gap of a halide in r²SCAN is typically 25 to 35% too narrow, by our tests."], "values": {"gap_slope_with_pressure_meV_per_GPa": 88.8, "gap_slope_with_log_volume_eV": -6.27, "least_direct_gap_slope_with_log_volume_eV": -6.3, "hydrostatic_bulk_modulus_GPa": 70.6}, "structure": {"cell": {"a": 8.93, "b": 7.446, "c": 13.425, "beta": 127.51}, "sites": [["Sr", "4e", 0.1752, 0.2183, 0.3595], ["Sr", "4e", 0.2642, 0.7202, 0.5395], ["Al", "4e", 0.2961, 0.206, 0.6641], ["Al", "4e", 0.3052, 0.6962, 0.3133], ["F", "4e", 0.0747, 0.2142, 0.6367], ["F", "4e", 0.1179, 0.7303, 0.1507], ["F", "4e", 0.1517, 0.5616, 0.3314], ["F", "4e", 0.2226, 0.611, 0.8489], ["F", "4e", 0.2295, 0.0511, 0.5428], ["F", "4e", 0.2392, 0.1111, 0.0604], ["F", "4e", 0.3704, 0.0122, 0.7757], ["F", "4e", 0.3978, 0.1628, 0.3023], ["F", "4e", 0.458, 0.6901, 0.7865], ["F", "4e", 0.4906, 0.6811, 0.4766]], "relaxed_in": "r²SCAN", "starting_structure": "a measured one from the Crystallography Open Database"}, "ground_state": {"method": "r²SCAN", "program": "dft", "energy_above_hull_meV_per_atom": 0, "band_gap_eV": 8.43, "magnetic_order": "none"}, "notes_on_the_results": {"notes": ["With 2% less and more volume (steps of 0.02 in ln V), and the shape and atoms relaxed, the pressure changes by +1.48 and −1.34 GPa, which is a bulk modulus of 70.6 GPa. Each 1% of volume changes a by 0.27%, b by 0.34% and c by 0.26%, and the angles too.", "The r²SCAN gap changes by +124 meV when squeezed and by −127 meV when stretched, so dE/d ln V is −6.27 eV and dE/dP is 88.8 meV per GPa.", "The least direct gap changes by +124 meV when squeezed and by −128 meV when stretched, so its dE/d ln V is −6.30 eV and its dE/dP is 89.2 meV per GPa."]}, "run_times": {"this_property": ["r²SCAN relaxation in a fixed cell, 7 runs (56 atoms, 60 k-points): from 33 s (1 step) to 84 s (4 steps) on 16 vCPUs (AMD EPYC), summing to 6.6 min.", "r²SCAN single point with band energies, 3 runs (56 atoms, 18 k-points, bands at 27 k-points): 21 to 30 s each on 16 vCPUs (AMD EPYC), summing to 75 s.", "Together these used 2.1 vCPU-hours."]}}